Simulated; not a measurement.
{"formula": "NaGd(SO4)2·H2O", "space_group": "P3_221", "property": "effective masses", "method": {"name": "r²SCAN without spin–orbit coupling or phonons, as the bare bands' conductivity masses, averaged over each edge's carriers at 300 K", "program": "The DFT code and BoltzTraP2 26.3.1", "known_error": "We have no test on magnets or on bands as narrow as its electrons' and holes', whose masses depend strongly on the functional, and whose real carriers often hop as small polarons."}, "notes": ["A carrier's mass is the harmonic mean over directions.", "The distance to the next band is the least at one k-point, among the states within 0.1 eV of the edge.", "A density-of-states mass is that of one band with both spins which would hold as many carriers.", "Spin–orbit coupling on its heavy atoms can change the masses markedly.", "The moments are held in their order, which a real crystal may have lost at 300 K. Another order, even of nearly the same energy, can halve or double a heavy mass.", "Values are capped at 50 mₑ. A heavier mass is only rough, and the interpolation's noise can make it far too light.", "The remaining notes are on the crystal's structure and ground state.", "The gap in r²SCAN is typically 20 to 30% too narrow, by our tests.", "r²SCAN can choose the wrong magnetic order, or give one to a crystal that really has none."], "caution": "Some of these results are doubtful; see the notes after them.", "values": {"electron_mass_mₑ": "over 50", "electron_masses_by_direction_mₑ": {"in the ab plane": "over 50", "along c": "over 50"}, "electron_density_of_states_mass_mₑ": "over 50", "conduction_bottom_at": "Γ", "distance_to_the_next_conduction_band_of_its_spin_eV": 0.0, "distance_to_the_conduction_bottom_of_the_other_spin_eV": 1.9, "hole_mass_mₑ": 11, "hole_masses_by_direction_mₑ": {"in the ab plane": 7.9, "along c": "over 50"}, "hole_density_of_states_mass_mₑ": 13, "effective_density_of_valence_states_at_300_K_per_cm3": 1.2e+21, "valence_top_at": "Γ", "distance_to_the_next_valence_band_of_its_spin_eV": 0.0, "distance_to_the_valence_top_of_the_other_spin_eV": 0.02}, "structure": {"cell": {"a": 6.894, "c": 12.746}, "sites": [["Na", "3a", 0.4731, 0, "2/3"], ["Gd", "3b", 0.4364, 0, "1/6"], ["H", "6c", 0.0464, 0.9511, 0.459], ["S", "6c", 0.0135, 0.4563, 0.5915], ["O", "3b", 0.0852, 0, "1/6"], ["O", "6c", 0.1253, 0.6203, 0.1506], ["O", "6c", 0.1274, 0.3865, 0.0073], ["O", "6c", 0.1332, 0.6467, 0.6646], ["O", "6c", 0.1703, 0.4125, 0.5309]], "relaxed_in": "r²SCAN", "starting_structure": "a measured one from the Crystallography Open Database"}, "ground_state": {"method": "r²SCAN", "program": "dft", "energy_above_hull_meV_per_atom": 0, "magnetic_order": "ferromagnetic", "kind_of_order_is_decided_in_this_method": false}, "notes_on_the_results": {"notes": ["Electrons, whose edge lies at Γ: 2000 mₑ in the ab plane and 1400 along c, with a harmonic mean of 1800. Their density-of-states mass, that of one band with both spins which would hold as many carriers as all their valleys do, is 53 mₑ. At the edge's own wavevector, the next band of its spin lies 0.01 eV higher. Among the states within 0.1 eV of the edge, that vertical distance falls to zero. The other spin's edge lies about 1.90 eV higher.", "Holes, whose edge lies at Γ: 7.86 mₑ in the ab plane and 73 along c, with a harmonic mean of 11.2. Their density-of-states mass, that of one band with both spins which would hold as many carriers as all their valleys do, is 13.1 mₑ. At the edge's own wavevector, the next band of its spin lies 0.05 eV lower. Among the states within 0.1 eV of the edge, that vertical distance falls to zero. The other spin's edge lies about 0.02 eV lower.", "The conduction bottom is probably gadolinium's empty 4f level, as it chiefly was in 161 of the 162 similar crystals with such heavy electrons whose edges we analysed. The electrons' masses then depend strongly on where that level falls, and in one repeat a second code's was nearly three times as heavy.", "A check of the slopes at some points suggests that the interpolation makes the holes about 9% too heavy.", "The remaining notes are on the crystal's structure and ground state.", "The magnetic order is undecided, since the lowest states are too close to rank with confidence."]}, "run_times": {"this_property": ["r²SCAN single point with band energies, 6 runs (45 atoms, 144 k-points, spin-polarised): from 80 s (bands at 24 k-points) to 4.8 min (bands at 160 k-points) on 16 vCPUs (AMD EPYC), summing to 21 min.", "BoltzTraP2, band interpolation and Boltzmann transport (45 atoms, 46 bands, 74 irreducible k-points): 8 s on 4 vCPUs (Intel Xeon).", "Together these used 5.6 vCPU-hours."]}}